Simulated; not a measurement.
{"formula": "SrZn3Sb3", "space_group": "P6_3/m", "property": "orbital make-up of the electronic states", "method": {"name": "r²SCAN+rVV10, with Löwdin's projections of the states", "program": "our DFT code", "known_error": "In our tests on 61 crystals, our DFT code and VASP agreed within 0.05 eV on a centre and 1 point on a share nine times in ten, but another choice of orbitals often changes a share by 10 to 60% of itself, and typically moves a centre by 0.1 eV, or by 0.3 for an early metal's d and 0.7 for a metal's p."}, "notes": ["Our DFT code projects the states on free atoms' orbitals, made orthogonal by Löwdin's method, and our own script averages over energy, so counts and shares are approximate.", "A shell's centre is the mean energy of the middle 80% of its filled states, over all its element's atoms, and its marks are the means around their 10% and 90% points. Its count includes its share of the bonds, so a formally empty shell has one too.", "In our tests against measurement (in arXiv:1505.05245 and arXiv:2007.11150), r²SCAN put the d states of Zn and Cd 1.6 to 3.2 eV too high.", "Energies are from the Fermi level, and states are counted down to −17 eV. A shell may have gaps between its marks, so its centre is a mean and needn't be a level. Weight in a distant band can pull a mark far out, and the centre too.", "Densities of states are of both spins, and are converged to about 5%, except beside narrow peaks and in dips. Those at the Fermi level are averaged over about 0.1 eV, so beside a steep edge they take in its tail.", "The rest of the states lies in shells that aren't named, such as most elements' outer s, or in no orbital, as between the atoms. Most metals' empty p shells aren't projected on, so their neighbours' counts and shares take in part of that weight.", "The empty d shell of Sr is projected on for the shares, and not for the counts.", "The d shell of Sr is wide enough to take in part of the neighbours' states, so its weight at the Fermi level can be too high.", "These states are calculated without spin–orbit coupling, which would split Sb 5p."], "structure": {"cell": {"a": 10.412, "c": 4.444}, "sites": [["Sr", "2c", "1/3", "2/3", 0.25], ["Zn", "6h", 0.4099, 0.0618, 0.25], ["Sb", "6h", 0.4004, 0.3097, 0.25]], "relaxed_in": "r²SCAN+rVV10", "starting_structure": "a calculated one from the Alexandria database"}, "values": {"filled_shells": {"Zn 3d": {"electrons_per_atom": 10.0, "centre_eV": -7.3, "lower_mark_eV": -7.4, "upper_mark_eV": -7.0}, "Sb 5s": {"electrons_per_atom": 1.8, "centre_eV": -9.17, "lower_mark_eV": -10.3, "upper_mark_eV": -4.7}, "Sb 5p": {"electrons_per_atom": 4.4, "centre_eV": -2.26, "lower_mark_eV": -5.3, "upper_mark_eV": -0.5}}, "states_at_the_fermi_level_per_eV_per_atom": 0.35, "mean_states_per_eV_per_atom_in_ranges_from_the_fermi_level": {"−1.5 to 0 eV": 0.52, "−0.3 to 0 eV": 0.41, "0 to 0.3 eV": 0.33, "0 to 1.5 eV": 0.11}, "shares_at_the_fermi_level_percent": {"Sb 5p": 84, "Sr 4d": 5, "Zn 3d": 3, "Sb 5s": 1, "the rest": 7}, "states_at_the_fermi_level_per_eV_per_atom_of_its_element": {"Sr 4d": 0.12, "Zn 3d": 0.021, "Sb 5s": 0.008, "Sb 5p": 0.69}}, "ground_state": {"method": "r²SCAN+rVV10", "program": "our DFT code", "energy_above_hull_meV_per_atom": 104, "magnetic_order": "none"}, "notes_on_the_results": {"notes": ["Within 1.5 eV of the Fermi level the density of states, per eV and atom and averaged over about 0.1 eV, is highest (0.65) at the lower end of that range. Unaveraged, it is under 0.002, as in a gap or a very light band, from about +0.68 to +0.98 eV."]}, "run_times": {"this_property": ["Our DFT code, r²SCAN+rVV10 single point with density of states, 2 runs (14 atoms, 128 k-points, 960-point k-mesh for the density of states): 56 to 57 s each on 16 vCPUs (Intel Xeon).", "Of these, the runs added for the analysis of the shells (methods run: r²SCAN+rVV10) used 15 vCPU-minutes.", "Of these, the runs added for the analysis of the Fermi level (methods run: r²SCAN+rVV10) used 15 vCPU-minutes.", "A calculation may also rest on runs that weren't added for it."]}}